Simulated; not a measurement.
{"formula": "Sr2Cu2In", "space_group": "C2/c", "property": "Bader charges", "method": {"name": "r²SCAN, with Bader's analysis of the density", "program": "our DFT code", "known_error": "In our tests on over 100 crystals, our DFT code's and VASP's mean charges of an element differed by 0.01 e in the median, and by about 0.3 e at most, in perchlorates, where our DFT code's match a calculation with all the electrons."}, "notes": ["A Bader charge is not an oxidation state: in a salt it's usually smaller, and in an alloy it also counts how the atoms share the space.", "Our own script averages the atoms' charges, and gives any maximum of the density on a bond between two like atoms of a non-metal or metalloid to those atoms.", "Electrons between the atoms, as in an electride, count as an atom's unless the density has a maximum there."], "structure": {"cell": {"a": 10.382, "b": 6.008, "c": 8.396, "beta": 103.75}, "sites": [["Sr", "8f", 0.1477, 0.145, 0.1469], ["Cu", "8f", 0.1443, 0.3542, 0.4986], ["In", "4e", 0, 0.6318, 0.25]], "relaxed_in": "r²SCAN", "starting_structure": "a calculated one from the Alexandria database"}, "values": {"mean_charges_e": {"Sr": 1.27, "Cu": -0.81, "In": -0.92}, "mean_basin_volumes_Å3": {"Sr": 21.1, "Cu": 24.7, "In": 35.6}}, "ground_state": {"method": "r²SCAN", "program": "our DFT code", "energy_above_hull_meV_per_atom": 54, "magnetic_order": "none"}, "run_times": {"this_property": ["Our DFT code, r²SCAN single point with Bader charges (10 atoms, 384 k-points): 33 s on 16 vCPUs (Intel Xeon)."]}}